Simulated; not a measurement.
{"formula": "MnTe", "space_group": "F-43m", "property": "band gap and magnetic moments under pressure", "method": {"name": "r²SCAN+rVV10, from cells of slightly less and more volume with the shape and atoms relaxed, at 0 K", "program": "dft", "known_error": "In our tests of r²SCAN on nine mostly stiff crystals without moments, the gap's dE/d ln V was on average 1.0 eV from the measured one and its dE/dP 7 meV per GPa, though a soft crystal's error per GPa can be many times that, and those tests say nothing of a magnet's slopes."}, "notes": ["The slopes leave out spin–orbit coupling, which can change them.", "The remaining notes are on the crystal's structure and ground state.", "Without a U, the gap in r²SCAN+rVV10 of a compound with moments on an open d shell can be several times too narrow.", "With spin–orbit coupling a gap in r²SCAN+rVV10 is usually too narrow, so it needn't be nearer the real one than the gap without.", "r²SCAN+rVV10 can choose the wrong magnetic order, or give one to a crystal that really has none."], "caution": "The crystal's structure or ground state is in some doubt; see the notes after the results.", "values": {"gap_slope_with_pressure_meV_per_GPa": -51.2, "gap_slope_with_log_volume_eV": 2.16, "least_direct_gap_slope_with_log_volume_eV": 2.16, "log_moment_slope_with_log_volume": 0.22, "hydrostatic_bulk_modulus_GPa": 42.2}, "measured": ["Measured on MnTe (F-43m): bulk modulus 37 GPa (film, from Brillouin-scattering elastic constants)."], "structure": {"cell": {"a": 6.272}, "sites": [["Mn", "4a", 0, 0, 0], ["Te", "4c", 0.25, 0.25, 0.25]], "relaxed_in": "r²SCAN+rVV10", "starting_structure": "a calculated one from the Open Quantum Materials Database"}, "ground_state": {"method": "r²SCAN+rVV10", "program": "dft", "energy_above_hull_meV_per_atom": 29, "band_gap_eV": 1.95, "band_gap_with_spin_orbit_eV": 1.8, "magnetic_order": "antiferromagnetic"}, "notes_on_the_results": {"notes": ["With 2% less and more volume (steps of 0.02 in ln V), and the shape and atoms relaxed, in the same magnetic order, the pressure changes by +0.88 and −0.81 GPa, which is a bulk modulus of 42.2 GPa.", "The r²SCAN+rVV10 gap changes by −44 meV when squeezed and by +43 meV when stretched, so dE/d ln V is 2.16 eV and dE/dP is −51.2 meV per GPa.", "The gap stays direct, so the least direct gap has nearly the same slope.", "The integral of the spin density's size, which is 2.36 μB per atom, changes by −0.44% when squeezed and by +0.42% when stretched, so d ln m/d ln V is 0.22.", "The remaining notes are on the crystal's structure and ground state.", "The crystal lies 29 meV per atom above another structure of this formula, one from our own calculations in space group P4/nmm.", "Another structure of this formula, a measured one (COD 1537607) in space group P6_3/mmc, lies 17 meV per atom below the crystal.", "In its magnetic order, a distortion strains the crystal by up to 0.4%, which is averaged out in the structure that is given."]}, "run_times": {"this_property": ["r²SCAN+rVV10 relaxation in a fixed cell, 5 runs (8 atoms, 147 k-points, spin-polarised, 1 step): 9 to 12 s each on 16 vCPUs (AMD EPYC), summing to 51 s.", "r²SCAN+rVV10 single point with band energies, 3 runs (8 atoms, 147 k-points, bands at 31 k-points, spin-polarised): 12 to 17 s each on 16 vCPUs (AMD EPYC), summing to 41 s.", "Together these used 25 vCPU-minutes."]}}